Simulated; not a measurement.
{"material": "amorphous P₂Si₂O₉ on Ge", "family": "amorphous insulators on silicon, germanium and other cubic channels", "design": {"channel": "Ge", "host": "Si", "guest": "P", "share": 0.5, "nitrogen": 0}, "what": "one periodic stack of amorphous P₂Si₂O₉ and Ge(001), with two interfaces", "formula": "Ge88O115P22Si22", "method": "A stack is periodic, with two abrupt interfaces on Ge(001), and has no native oxide, interlayer, hydrogen or fixed charge. The insulator has just enough extra anions to take the electrons of the faces' cut bonds. The insulator was melted and quenched between the faces by the learned potential PET-MAD, with every mass set to 25 u, under restraints that keep the channel whole, its back bonds free of anions, the anions apart and the film unpolarised. Then r²SCAN relaxed it for up to about eight steps at one k-point, with the channel's inner planes held, and lined up the two sides by the potentials at their atoms. The insulator's edges are medians over 6 cells of the glass alone, which PET-MAD quenched and r²SCAN relaxed. They are from PBE0 with 1/ε∞ of exact exchange, in one snapshot of PET-MAD's zero-point and 300 K vibrations. The channel's edges are HSE06's at r²SCAN's lattice, with the valence edge raised as spin–orbit coupling raises r²SCAN's. The code is our DFT code, but for the channel's lattice and spin–orbit shift and the glass's ε∞, which are VASP's.", "check_against_measurements": {"summary": "This method failed its check, against internal photoemission from one group on 12 channels and photoemission from seven groups on silicon. Between channels, a change in the insulator's conduction edge over the channel's valence edge was 0.68 eV off (root mean square), where 0.5 was allowed and predicting no change gives 0.70. A change of insulator was 0.69 eV off for electrons, against 0.64, and 0.87 for holes, against 0.92. Without silica, both were about twice as far off as predicting no change. Against internal photoemission, the conduction edges of insulators other than silica lay 0.5 eV too low on silicon, on average, and 0.5 eV too high on germanium. Barriers for holes were 0.7 eV too high on average, and Al₂O₃'s and HfO₂'s on silicon 0.9 to 2.3 eV too high. Nine of the alloy channels weren't compared, SiGe among them. The channel's gap, which the barrier for electrons subtracts, is unchecked, as are the density, the permittivity and the bonds.", "properties": {}}, "caveats": ["The potential feels no long-range field, and it sets where the ions near the interface end up, and so the interface's dipole. Melting eight pairs again in r²SCAN moved their mean barriers by up to 0.7 eV, and the standard errors leave that out.", "A stack has a gap if r²SCAN gives it over 0.3 eV at its one k-point. The others are averaged in, and the mean is unsound if they are the majority.", "By our own rule, a cell is partly crystallised if its cations' strongest Bragg peak is over half a perfect crystal's. Glassy ones have 0.15 to 0.4 of it, and some lie between.", "The hybrid's gaps of these glasses can miss those of real films by about 2 eV either way. Silica's is 9.9 eV against a measured 8.9 (Afanas'ev and Stesmans, 2000)."], "this_stack": {"electron_barrier_ev": 4.876, "hole_barrier_ev": 3.709, "r2scan_gap_at_one_k_point_ev": 0.035}, "mean_of_all_stacks": {"electron_barrier_ev": 4.149, "hole_barrier_ev": 4.437, "percent_with_a_gap": 70.0}, "partly_crystallised": false, "strongest_bragg_peak_of_the_cations": 0.198, "mean_atom_of_the_channel_faces": {"bonds_to_insulator_anions": 2.125, "bonds_to_insulator_cations": 0.0, "bonds_along_the_face": 0.0, "share_with_under_four_bonds": 0.0}, "largest_force_left_ev_angstrom": 0.113, "quench_ps": 13.8, "structure_from_learned_potential": {"lattice_angstrom": [[11.361, 0.0, 0.0], [0.0, 11.361, 0.0], [0.0, 0.0, 34.832]], "sites_fractional": [["Ge", 0.0056, 0.0008, 0.393], ["Ge", 0.2704, 0.2609, 0.4074], ["Ge", 0.0165, 0.4969, 0.4064], ["Ge", 0.1962, 0.7317, 0.411], ["Ge", 0.5413, 0.9982, 0.4117], ["Ge", 0.7274, 0.2242, 0.4067], ["Ge", 0.4788, 0.4716, 0.4044], ["Ge", 0.7897, 0.7336, 0.4186], ["Ge", 0.1294, 0.3644, 0.3656], ["Ge", 0.3819, 0.1088, 0.3721], ["Ge", 0.126, 0.8628, 0.3591], ["Ge", 0.3702, 0.6356, 0.3733], ["Ge", 0.6225, 0.3668, 0.3655], ["Ge", 0.8673, 0.1285, 0.3628], ["Ge", 0.6495, 0.8571, 0.3699], ["Ge", 0.8812, 0.6161, 0.3663], ["Ge", 0.9989, 0.2504, 0.3253], ["Ge", 0.2553, 0.9988, 0.3265], ["Ge", 0.9936, 0.742, 0.3233], ["Ge", 0.2517, 0.504, 0.3284], ["Ge", 0.4954, 0.2412, 0.327], ["Ge", 0.7465, 0.9957, 0.3256], ["Ge", 0.5017, 0.7514, 0.3295], ["Ge", 0.7484, 0.4969, 0.327], ["Ge", 0.125, 0.125, 0.2854], ["Ge", 0.375, 0.375, 0.2854], ["Ge", 0.125, 0.625, 0.2854], ["Ge", 0.375, 0.875, 0.2854], ["Ge", 0.625, 0.125, 0.2854], ["Ge", 0.875, 0.375, 0.2854], ["Ge", 0.625, 0.625, 0.2854], ["Ge", 0.875, 0.875, 0.2854], ["Ge", 0.0, 0.0, 0.2446], ["Ge", 0.25, 0.25, 0.2446], ["Ge", 0.0, 0.5, 0.2446], ["Ge", 0.25, 0.75, 0.2446], ["Ge", 0.5, 0.0, 0.2446], ["Ge", 0.75, 0.25, 0.2446], ["Ge", 0.5, 0.5, 0.2446], ["Ge", 0.75, 0.75, 0.2446], ["Ge", 0.125, 0.375, 0.2039], ["Ge", 0.375, 0.125, 0.2039], ["Ge", 0.125, 0.875, 0.2039], ["Ge", 0.375, 0.625, 0.2039], ["Ge", 0.625, 0.375, 0.2039], ["Ge", 0.875, 0.125, 0.2039], ["Ge", 0.625, 0.875, 0.2039], ["Ge", 0.875, 0.625, 0.2039], ["Ge", 0.0, 0.25, 0.1631], ["Ge", 0.25, 0.0, 0.1631], ["Ge", 0.0, 0.75, 0.1631], ["Ge", 0.25, 0.5, 0.1631], ["Ge", 0.5, 0.25, 0.1631], ["Ge", 0.75, 0.0, 0.1631], ["Ge", 0.5, 0.75, 0.1631], ["Ge", 0.75, 0.5, 0.1631], ["Ge", 0.125, 0.125, 0.1223], ["Ge", 0.375, 0.375, 0.1223], ["Ge", 0.125, 0.625, 0.1223], ["Ge", 0.375, 0.875, 0.1223], ["Ge", 0.625, 0.125, 0.1223], ["Ge", 0.875, 0.375, 0.1223], ["Ge", 0.625, 0.625, 0.1223], ["Ge", 0.875, 0.875, 0.1223], ["Ge", 0.0007, 0.996, 0.0797], ["Ge", 0.2449, 0.2567, 0.082], ["Ge", 0.9969, 0.5035, 0.0817], ["Ge", 0.2551, 0.7509, 0.0811], ["Ge", 0.5005, 0.0008, 0.0798], ["Ge", 0.7494, 0.2478, 0.0803], ["Ge", 0.5073, 0.4964, 0.081], ["Ge", 0.7475, 0.754, 0.0823], ["Ge", 0.1392, 0.3996, 0.0413], ["Ge", 0.3731, 0.1344, 0.0425], ["Ge", 0.132, 0.8709, 0.0382], ["Ge", 0.3912, 0.6308, 0.0426], ["Ge", 0.6251, 0.3697, 0.0372], ["Ge", 0.8846, 0.134, 0.0399], ["Ge", 0.6361, 0.8851, 0.0382], ["Ge", 0.8797, 0.6469, 0.0383], ["Ge", 0.0297, 0.2526, 0.0033], ["Ge", 0.2243, 0.0356, 0.0027], ["Ge", 0.0521, 0.7076, 0.9975], ["Ge", 0.2801, 0.5211, 0.9959], ["Ge", 0.4574, 0.2838, 0.9986], ["Ge", 0.7562, 0.0204, 0.9966], ["Ge", 0.5092, 0.7559, 0.9981], ["Ge", 0.7631, 0.5023, 0.0026], ["O", 0.0206, 0.0895, 0.6249], ["O", 0.8951, 0.5007, 0.5712], ["O", 0.2026, 0.7241, 0.5907], ["O", 0.1483, 0.0489, 0.4939], ["P", 0.9294, 0.0095, 0.6456], ["P", 0.1208, 0.7521, 0.7149], ["O", 0.2773, 0.0118, 0.9527], ["O", 0.2357, 0.2481, 0.6917], ["P", 0.5734, 0.1272, 0.9394], ["O", 0.6898, 0.5749, 0.4997], ["O", 0.019, 0.697, 0.5562], ["O", 0.5582, 0.7497, 0.9488], ["O", 0.8905, 0.885, 0.8139], ["O", 0.0167, 0.4658, 0.9164], ["O", 0.9692, 0.0231, 0.6887], ["Si", 0.9063, 0.3244, 0.4708], ["O", 0.6272, 0.8092, 0.7257], ["O", 0.5841, 0.2391, 0.6153], ["Si", 0.7961, 0.3495, 0.8117], ["O", 0.5167, 0.9214, 0.4607], ["O", 0.8156, 0.7808, 0.0062], ["O", 0.286, 0.3534, 0.6296], ["O", 0.2456, 0.3851, 0.7706], ["Si", 0.8498, 0.8081, 0.9617], ["O", 0.0532, 0.7075, 0.6782], ["Si", 0.8893, 0.0549, 0.7265], ["O", 0.8069, 0.0349, 0.6361], ["Si", 0.1174, 0.1461, 0.4617], ["O", 0.2253, 0.6656, 0.7202], ["O", 0.0513, 0.4986, 0.7749], ["P", 0.1473, 0.7424, 0.5501], ["O", 0.5574, 0.2332, 0.5424], ["O", 0.8188, 0.9474, 0.9563], ["O", 0.3592, 0.5824, 0.9546], ["O", 0.3815, 0.8461, 0.9807], ["O", 0.726, 0.4113, 0.7751], ["O", 0.6846, 0.3356, 0.689], ["O", 0.5873, 0.6224, 0.5689], ["O", 0.9246, 0.9175, 0.4269], ["O", 0.5561, 0.4691, 0.8167], ["O", 0.092, 0.384, 0.6419], ["O", 0.631, 0.1169, 0.4269], ["Si", 0.9318, 0.7538, 0.6571], ["O", 0.5051, 0.2562, 0.8058], ["Si", 0.533, 0.8693, 0.6164], ["O", 0.1387, 0.8825, 0.5501], ["O", 0.7881, 0.29, 0.4474], ["O", 0.5224, 0.4079, 0.7495], ["O", 0.9103, 0.7117, 0.4522], ["O", 0.7481, 0.7251, 0.8336], ["O", 0.2905, 0.0503, 0.7106], ["O", 0.1156, 0.1328, 0.9875], ["Si", 0.7693, 0.8137, 0.7285], ["O", 0.1613, 0.4522, 0.574], ["O", 0.8637, 0.2323, 0.7978], ["P", 0.9112, 0.3859, 0.933], ["O", 0.3367, 0.3738, 0.9873], ["O", 0.9689, 0.4363, 0.4503], ["O", 0.4031, 0.8682, 0.7125], ["P", 0.6537, 0.654, 0.9376], ["O", 0.4454, 0.5198, 0.5226], ["O", 0.6279, 0.5736, 0.9065], ["O", 0.6458, 0.8358, 0.5905], ["O", 0.4211, 0.8093, 0.5945], ["O", 0.8289, 0.3422, 0.9046], ["O", 0.2253, 0.2364, 0.4554], ["Si", 0.904, 0.6402, 0.5766], ["P", 0.6221, 0.5827, 0.4642], ["O", 0.312, 0.6878, 0.6521], ["O", 0.8619, 0.4756, 0.9637], ["P", 0.3033, 0.9268, 0.6887], ["O", 0.3876, 0.6682, 0.8818], ["O", 0.5012, 0.0054, 0.9533], ["O", 0.3215, 0.9432, 0.6477], ["O", 0.9714, 0.2869, 0.9572], ["P", 0.1256, 0.3961, 0.7558], ["Si", 0.2972, 0.6067, 0.9143], ["O", 0.8203, 0.1757, 0.7144], ["O", 0.4875, 0.3435, 0.8737], ["O", 0.9019, 0.6659, 0.6225], ["Si", 0.9911, 0.537, 0.8156], ["O", 0.6073, 0.816, 0.5195], ["O", 0.9239, 0.2671, 0.582], ["P", 0.1742, 0.3641, 0.6042], ["Si", 0.9884, 0.8298, 0.4587], ["O", 0.2816, 0.8412, 0.8447], ["O", 0.627, 0.1975, 0.7446], ["O", 0.4571, 0.6487, 0.7069], ["O", 0.4023, 0.2113, 0.7367], ["O", 0.6673, 0.131, 0.9725], ["O", 0.6561, 0.5954, 0.98], ["O", 0.3086, 0.4767, 0.6863], ["P", 0.6088, 0.4869, 0.7744], ["O", 0.5181, 0.4187, 0.5846], ["O", 0.9677, 0.8793, 0.6365], ["O", 0.9955, 0.2121, 0.4719], ["Si", 0.6611, 0.7395, 0.557], ["P", 0.9994, 0.1832, 0.7932], ["O", 0.0488, 0.7807, 0.7477], ["O", 0.0451, 0.2837, 0.7617], ["O", 0.8168, 0.7391, 0.7641], ["Si", 0.0227, 0.1672, 0.5854], ["O", 0.7166, 0.8298, 0.4572], ["O", 0.7975, 0.9522, 0.7337], ["O", 0.1125, 0.4181, 0.7118], ["O", 0.1282, 0.813, 0.4492], ["P", 0.4809, 0.5349, 0.5622], ["O", 0.5473, 0.8036, 0.657], ["O", 0.6368, 0.1188, 0.6793], ["Si", 0.3284, 0.6133, 0.6913], ["O", 0.5366, 0.7011, 0.4633], ["P", 0.1118, 0.4367, 0.8834], ["O", 0.487, 0.2272, 0.9511], ["P", 0.5932, 0.3036, 0.5752], ["O", 0.6892, 0.3124, 0.8406], ["Si", 0.3337, 0.7039, 0.6069], ["O", 0.3764, 0.3667, 0.4183], ["O", 0.0861, 0.5278, 0.8509], ["O", 0.8281, 0.7679, 0.6881], ["O", 0.2089, 0.6937, 0.5172], ["O", 0.7716, 0.7254, 0.9328], ["Si", 0.0671, 0.9754, 0.5237], ["O", 0.1466, 0.5978, 0.9797], ["O", 0.8686, 0.3537, 0.5141], ["P", 0.3126, 0.7862, 0.8807], ["O", 0.3885, 0.8825, 0.9066], ["P", 0.5547, 0.3437, 0.8386], ["O", 0.1487, 0.2339, 0.5882], ["O", 0.5334, 0.0112, 0.6204], ["O", 0.1352, 0.591, 0.4182], ["P", 0.5954, 0.8213, 0.4755], ["O", 0.7196, 0.356, 0.5742], ["O", 0.2268, 0.4902, 0.9015], ["O", 0.9739, 0.896, 0.4996], ["P", 0.6942, 0.2181, 0.7051], ["O", 0.008, 0.0731, 0.5511], ["O", 0.9764, 0.0817, 0.7615], ["O", 0.4233, 0.1669, 0.6653], ["O", 0.1834, 0.8712, 0.6994], ["P", 0.8473, 0.7626, 0.8085], ["O", 0.1171, 0.3133, 0.8731], ["O", 0.3873, 0.5807, 0.5913], ["O", 0.6967, 0.6047, 0.4269], ["P", 0.3412, 0.1728, 0.6997], ["Si", 0.5146, 0.7778, 0.7011], ["O", 0.9874, 0.7737, 0.956], ["O", 0.5383, 0.484, 0.4524], ["Si", 0.8547, 0.3703, 0.5595], ["O", 0.887, 0.4464, 0.8267], ["O", 0.1088, 0.0856, 0.4192], ["Si", 0.5492, 0.1315, 0.6428], ["O", 0.954, 0.6712, 0.8135], ["O", 0.2195, 0.7348, 0.9107], ["O", 0.7979, 0.7091, 0.5551], ["Si", 0.2038, 0.3836, 0.674], ["P", 0.3862, 0.9347, 0.9473], ["O", 0.618, 0.6073, 0.7621], ["Si", 0.5124, 0.2693, 0.7598], ["O", 0.6083, 0.1165, 0.8998]]}, "structure_after_r2scan": {"lattice_angstrom": [[11.361, 0.0, 0.0], [0.0, 11.361, 0.0], [0.0, 0.0, 34.832]], "sites_fractional": [["Ge", 0.9972, 0.0103, 0.3943], ["Ge", 0.2663, 0.2659, 0.4081], ["Ge", 0.0117, 0.508, 0.4071], ["Ge", 0.187, 0.7435, 0.4116], ["Ge", 0.537, 0.0096, 0.4083], ["Ge", 0.7236, 0.2343, 0.4066], ["Ge", 0.4736, 0.4786, 0.4047], ["Ge", 0.7838, 0.7449, 0.4207], ["Ge", 0.125, 0.3714, 0.3669], ["Ge", 0.3769, 0.1161, 0.3714], ["Ge", 0.1212, 0.8751, 0.36], ["Ge", 0.3659, 0.6411, 0.374], ["Ge", 0.62, 0.3762, 0.366], ["Ge", 0.863, 0.1365, 0.3628], ["Ge", 0.6454, 0.8624, 0.37], ["Ge", 0.8768, 0.6262, 0.3677], ["Ge", 0.0004, 0.253, 0.3253], ["Ge", 0.2562, 0.0013, 0.326], ["Ge", 0.9952, 0.7451, 0.3242], ["Ge", 0.2512, 0.5059, 0.3288], ["Ge", 0.4967, 0.2447, 0.3272], ["Ge", 0.747, 0.9968, 0.3258], ["Ge", 0.5012, 0.7519, 0.3293], ["Ge", 0.7502, 0.501, 0.3271], ["Ge", 0.125, 0.125, 0.2854], ["Ge", 0.375, 0.375, 0.2854], ["Ge", 0.125, 0.625, 0.2854], ["Ge", 0.375, 0.875, 0.2854], ["Ge", 0.625, 0.125, 0.2854], ["Ge", 0.875, 0.375, 0.2854], ["Ge", 0.625, 0.625, 0.2854], ["Ge", 0.875, 0.875, 0.2854], ["Ge", 0.0, 0.0, 0.2446], ["Ge", 0.25, 0.25, 0.2446], ["Ge", 0.0, 0.5, 0.2446], ["Ge", 0.25, 0.75, 0.2446], ["Ge", 0.5, 0.0, 0.2446], ["Ge", 0.75, 0.25, 0.2446], ["Ge", 0.5, 0.5, 0.2446], ["Ge", 0.75, 0.75, 0.2446], ["Ge", 0.125, 0.375, 0.2039], ["Ge", 0.375, 0.125, 0.2039], ["Ge", 0.125, 0.875, 0.2039], ["Ge", 0.375, 0.625, 0.2039], ["Ge", 0.625, 0.375, 0.2039], ["Ge", 0.875, 0.125, 0.2039], ["Ge", 0.625, 0.875, 0.2039], ["Ge", 0.875, 0.625, 0.2039], ["Ge", 0.0, 0.25, 0.1631], ["Ge", 0.25, 0.0, 0.1631], ["Ge", 0.0, 0.75, 0.1631], ["Ge", 0.25, 0.5, 0.1631], ["Ge", 0.5, 0.25, 0.1631], ["Ge", 0.75, 0.0, 0.1631], ["Ge", 0.5, 0.75, 0.1631], ["Ge", 0.75, 0.5, 0.1631], ["Ge", 0.125, 0.125, 0.1223], ["Ge", 0.375, 0.375, 0.1223], ["Ge", 0.125, 0.625, 0.1223], ["Ge", 0.375, 0.875, 0.1223], ["Ge", 0.625, 0.125, 0.1223], ["Ge", 0.875, 0.375, 0.1223], ["Ge", 0.625, 0.625, 0.1223], ["Ge", 0.875, 0.875, 0.1223], ["Ge", 0.0018, 0.995, 0.0797], ["Ge", 0.2459, 0.2548, 0.0818], ["Ge", 0.9949, 0.5029, 0.0811], ["Ge", 0.2564, 0.7491, 0.0815], ["Ge", 0.5011, 0.9991, 0.0813], ["Ge", 0.7504, 0.2454, 0.0804], ["Ge", 0.5073, 0.4945, 0.0818], ["Ge", 0.7483, 0.7541, 0.0829], ["Ge", 0.1328, 0.3914, 0.04], ["Ge", 0.3758, 0.1296, 0.0431], ["Ge", 0.131, 0.866, 0.0388], ["Ge", 0.3862, 0.622, 0.0426], ["Ge", 0.6235, 0.3668, 0.0385], ["Ge", 0.8823, 0.1285, 0.0389], ["Ge", 0.6332, 0.8814, 0.0391], ["Ge", 0.8687, 0.6446, 0.0369], ["Ge", 0.0292, 0.2416, 0.002], ["Ge", 0.2292, 0.0267, 0.0049], ["Ge", 0.0417, 0.7086, 0.9991], ["Ge", 0.2698, 0.5113, 0.9977], ["Ge", 0.4612, 0.277, 0.0003], ["Ge", 0.7535, 0.0105, 0.9977], ["Ge", 0.5091, 0.7493, 0.0012], ["Ge", 0.7576, 0.4948, 0.0036], ["O", 0.9586, 0.1155, 0.6235], ["O", 0.8274, 0.5285, 0.5729], ["O", 0.1437, 0.7489, 0.5956], ["O", 0.1305, 0.0742, 0.5007], ["P", 0.8762, 0.0325, 0.6464], ["P", 0.0843, 0.7798, 0.7201], ["O", 0.2817, 0.0043, 0.9548], ["O", 0.1779, 0.2789, 0.6937], ["P", 0.5763, 0.1216, 0.9412], ["O", 0.6647, 0.5942, 0.5031], ["O", 0.9648, 0.7213, 0.5578], ["O", 0.5619, 0.7263, 0.9535], ["O", 0.8623, 0.9155, 0.8142], ["O", 0.9801, 0.4682, 0.9196], ["O", 0.9205, 0.053, 0.6889], ["Si", 0.8933, 0.3449, 0.4721], ["O", 0.5881, 0.83, 0.7241], ["O", 0.5308, 0.2763, 0.6123], ["Si", 0.7409, 0.384, 0.8159], ["O", 0.5013, 0.9356, 0.456], ["O", 0.7863, 0.7571, 0.0018], ["O", 0.2241, 0.3975, 0.6316], ["O", 0.1886, 0.411, 0.7753], ["Si", 0.8341, 0.7949, 0.9597], ["O", 0.0248, 0.7494, 0.6805], ["Si", 0.8362, 0.0892, 0.7253], ["O", 0.7504, 0.0483, 0.6397], ["Si", 0.1066, 0.1635, 0.4652], ["O", 0.1928, 0.6975, 0.7224], ["O", 0.9972, 0.5287, 0.7809], ["P", 0.0909, 0.7739, 0.5551], ["O", 0.4718, 0.2695, 0.5417], ["O", 0.8041, 0.9346, 0.9565], ["O", 0.3421, 0.5649, 0.9541], ["O", 0.386, 0.8385, 0.9824], ["O", 0.6706, 0.4659, 0.7839], ["O", 0.6405, 0.3779, 0.687], ["O", 0.5333, 0.6658, 0.5687], ["O", 0.912, 0.9154, 0.4239], ["O", 0.4911, 0.4912, 0.8247], ["O", 0.0317, 0.4154, 0.6478], ["O", 0.6279, 0.1243, 0.4252], ["Si", 0.8981, 0.7805, 0.6598], ["O", 0.4588, 0.2824, 0.8055], ["Si", 0.4726, 0.9084, 0.6165], ["O", 0.0781, 0.9133, 0.5582], ["O", 0.78, 0.297, 0.4485], ["O", 0.4736, 0.4537, 0.7548], ["O", 0.8999, 0.7234, 0.456], ["O", 0.6927, 0.7914, 0.8356], ["O", 0.2572, 0.0877, 0.7146], ["O", 0.117, 0.1194, 0.9906], ["Si", 0.7279, 0.8427, 0.7297], ["O", 0.084, 0.4893, 0.5792], ["O", 0.802, 0.2711, 0.7961], ["P", 0.9044, 0.3663, 0.94], ["O", 0.3399, 0.3658, 0.9916], ["O", 0.9517, 0.4563, 0.4503], ["O", 0.3647, 0.9006, 0.7147], ["P", 0.6493, 0.6383, 0.9323], ["O", 0.4072, 0.5591, 0.519], ["O", 0.6067, 0.5892, 0.8965], ["O", 0.5819, 0.8836, 0.5881], ["O", 0.3596, 0.844, 0.5968], ["O", 0.8006, 0.3291, 0.9189], ["O", 0.2204, 0.2436, 0.456], ["Si", 0.8534, 0.6653, 0.5808], ["P", 0.6083, 0.5979, 0.4656], ["O", 0.2709, 0.7033, 0.6524], ["O", 0.8812, 0.4238, 0.981], ["P", 0.2571, 0.9594, 0.6949], ["O", 0.3596, 0.6638, 0.8823], ["O", 0.506, 0.9972, 0.9544], ["O", 0.2565, 0.9673, 0.6533], ["O", 0.9959, 0.2704, 0.9522], ["P", 0.0705, 0.4291, 0.7598], ["Si", 0.2731, 0.6072, 0.9169], ["O", 0.7667, 0.207, 0.711], ["O", 0.431, 0.3417, 0.8762], ["O", 0.8694, 0.6861, 0.6267], ["Si", 0.9369, 0.5648, 0.8218], ["O", 0.5791, 0.8425, 0.517], ["O", 0.8623, 0.2942, 0.5829], ["P", 0.1069, 0.4011, 0.6088], ["Si", 0.9782, 0.8423, 0.4595], ["O", 0.2561, 0.8499, 0.8513], ["O", 0.5803, 0.2446, 0.7432], ["O", 0.4195, 0.6775, 0.7061], ["O", 0.3567, 0.2644, 0.7344], ["O", 0.6665, 0.125, 0.9755], ["O", 0.6697, 0.5428, 0.9646], ["O", 0.264, 0.5008, 0.6912], ["P", 0.5471, 0.5307, 0.7846], ["O", 0.4753, 0.4611, 0.5825], ["O", 0.9223, 0.9054, 0.6373], ["O", 0.9901, 0.24, 0.4745], ["Si", 0.6133, 0.7797, 0.5589], ["P", 0.9386, 0.2204, 0.7933], ["O", 0.0068, 0.7846, 0.7529], ["O", 0.9852, 0.3191, 0.7612], ["O", 0.7686, 0.772, 0.767], ["Si", 0.9659, 0.1986, 0.5855], ["O", 0.7037, 0.8449, 0.4576], ["O", 0.7487, 0.983, 0.7335], ["O", 0.0634, 0.461, 0.7162], ["O", 0.117, 0.8265, 0.4491], ["P", 0.433, 0.5746, 0.5594], ["O", 0.4975, 0.8416, 0.6565], ["O", 0.5784, 0.1639, 0.6776], ["Si", 0.2894, 0.6378, 0.6929], ["O", 0.5235, 0.7165, 0.4611], ["P", 0.0698, 0.4585, 0.8838], ["O", 0.4883, 0.22, 0.9527], ["P", 0.5313, 0.337, 0.5711], ["O", 0.6361, 0.3388, 0.8444], ["Si", 0.28, 0.7312, 0.6077], ["O", 0.3785, 0.366, 0.4175], ["O", 0.033, 0.563, 0.857], ["O", 0.7963, 0.7936, 0.6914], ["O", 0.158, 0.7358, 0.5218], ["O", 0.7665, 0.7123, 0.9281], ["Si", 0.0321, 0.0066, 0.5262], ["O", 0.1394, 0.6017, 0.9825], ["O", 0.8468, 0.382, 0.5139], ["P", 0.2972, 0.7884, 0.8848], ["O", 0.3918, 0.8723, 0.9088], ["P", 0.4995, 0.3603, 0.842], ["O", 0.0878, 0.2705, 0.5923], ["O", 0.4671, 0.05, 0.6213], ["O", 0.1309, 0.6013, 0.419], ["P", 0.5792, 0.8381, 0.4731], ["O", 0.6616, 0.37, 0.5627], ["O", 0.1864, 0.5048, 0.9021], ["O", 0.956, 0.9252, 0.4968], ["P", 0.6438, 0.2598, 0.7029], ["O", 0.963, 0.1096, 0.5492], ["O", 0.917, 0.1195, 0.7615], ["O", 0.3643, 0.2103, 0.6637], ["O", 0.1435, 0.9086, 0.7138], ["P", 0.7993, 0.8012, 0.811], ["O", 0.0743, 0.3421, 0.8669], ["O", 0.3307, 0.6156, 0.5858], ["O", 0.6913, 0.6153, 0.43], ["P", 0.291, 0.2129, 0.7003], ["Si", 0.4718, 0.8087, 0.7005], ["O", 0.9741, 0.7683, 0.9574], ["O", 0.5279, 0.4968, 0.4531], ["Si", 0.8018, 0.3974, 0.5575], ["O", 0.8396, 0.4676, 0.8341], ["O", 0.0901, 0.0911, 0.4252], ["Si", 0.4899, 0.1736, 0.6413], ["O", 0.8861, 0.6942, 0.8198], ["O", 0.2108, 0.7435, 0.9181], ["O", 0.748, 0.7462, 0.5639], ["Si", 0.1495, 0.4187, 0.678], ["P", 0.3905, 0.9277, 0.9491], ["O", 0.5449, 0.6554, 0.7776], ["Si", 0.466, 0.3124, 0.7603], ["O", 0.614, 0.1132, 0.9019]]}, "definitions": "The barrier for holes is the channel's valence edge less the insulator's, and that for electrons is the insulator's conduction edge less the channel's. By our own rule, the glass's valence edge passes over one filled level for every 20 anions, which in oxides usually puts it 0.2 to 0.7 eV under the highest, and with nitrogen can put it further. Its conduction edge passes over up to as many empty levels that are spread over fewer than ten atoms.", "run_times": ["r²SCAN and HSE06 on the channel's crystal in our DFT code (8 atoms): 44 s on 16 vCPUs (Intel Xeon).", "melt, quench and vibrations of the glass with PET-MAD, 6 runs (117 atoms): 1,514 to 3,008 s each on 4 vCPUs (AMD EPYC, Intel Xeon).", "r²SCAN relaxation of the glass in our DFT code, 6 runs (117 atoms): 183 to 1,057 s each on 16 vCPUs (AMD EPYC).", "levels of the glass in our DFT code, once with HSE06 and twice with dielectric-dependent PBE0, 6 runs (117 atoms): 254 to 480 s each on 16 vCPUs (AMD EPYC).", "melt and quench of the insulator on the channel with PET-MAD, 10 runs (247 atoms): 1,294 to 3,708 s each on 16 vCPUs (AMD EPYC).", "r²SCAN relaxation of the stack in our DFT code, 10 runs (247 atoms): 324 to 929 s each on 16 vCPUs (AMD EPYC, Intel Xeon)."]}